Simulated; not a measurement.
{"material": "amorphous Si₀.₇Y₀.₃O₁.₈₅ on InAlAs₂", "family": "amorphous insulators on silicon, germanium and other cubic channels", "design": {"channel": "InAlAs2", "host": "Si", "guest": "Y", "share": 0.3, "nitrogen": 0}, "what": "one cell of amorphous Si₀.₇Y₀.₃O₁.₈₅", "formula": "Y12O74Si28", "method": "Quenched from the melt with the learned potential PET-MAD, which also gave the vibrations, and relaxed with its cell in r²SCAN (our DFT code). The gap with vibrations is from one snapshot, so its difference from the gap at rest is noisy. A gap is at Γ. It passes over one filled level for every 20 anions, and up to as many empty ones that are spread over fewer than ten atoms. The optical permittivity is from r²SCAN in VASP.", "check_against_measurements": {"summary": "This method failed its check, against internal photoemission from one group on 12 channels and photoemission from seven groups on silicon. Between channels, a change in the insulator's conduction edge over the channel's valence edge was 0.68 eV off (root mean square), where 0.5 was allowed and predicting no change gives 0.70. A change of insulator was 0.69 eV off for electrons, against 0.64, and 0.87 for holes, against 0.92. Without silica, both were about twice as far off as predicting no change. Against internal photoemission, the conduction edges of insulators other than silica lay 0.5 eV too low on silicon, on average, and 0.5 eV too high on germanium. Barriers for holes were 0.7 eV too high on average, and Al₂O₃'s and HfO₂'s on silicon 0.9 to 2.3 eV too high. Nine of the alloy channels weren't compared, SiGe among them. The channel's gap, which the barrier for electrons subtracts, is unchecked, as are the density, the permittivity and the bonds.", "properties": {}}, "caveats": ["By our own rule, a cell is partly crystallised if its cations' strongest Bragg peak is over half a perfect crystal's. Glassy ones have 0.15 to 0.4 of it, and some lie between.", "The hybrid's gaps of these glasses can miss those of real films by about 2 eV either way. Silica's is 9.9 eV against a measured 8.9 (Afanas'ev and Stesmans, 2000)."], "quench_ps": 13.8, "partly_crystallised": false, "density_g_cm3": 3.098, "optical_permittivity_zz": 2.611, "gap_ev": {"r2scan": 4.844, "hse06": 5.918, "dielectric_dependent_pbe0": 7.939, "dielectric_dependent_pbe0_with_vibrations": 7.62}, "cations": {"Si": {"anions_around": 4.0, "median_bond_angstrom": 1.627}, "Y": {"anions_around": 6.417, "median_bond_angstrom": 2.329}}, "largest_force_left_ev_angstrom": 0.04, "structure_from_learned_potential": {"lattice_angstrom": [[11.756, 0.0, 0.0], [0.0, 11.756, 0.0], [0.0, 0.0, 11.756]], "sites_fractional": [["O", 0.4021, 0.9333, 0.6649], ["O", 0.8092, 0.7408, 0.8061], ["O", 0.035, 0.6758, 0.1589], ["Si", 0.4749, 0.2188, 0.2806], ["O", 0.8054, 0.1989, 0.4949], ["Y", 0.022, 0.1869, 0.5966], ["Si", 0.7149, 0.2014, 0.6012], ["O", 0.0306, 0.8906, 0.1115], ["Y", 0.8437, 0.9491, 0.4278], ["O", 0.1792, 0.7757, 0.9974], ["O", 0.8432, 0.5127, 0.6479], ["O", 0.0496, 0.0393, 0.6992], ["O", 0.8229, 0.9696, 0.0716], ["O", 0.9516, 0.7444, 0.969], ["O", 0.4401, 0.1576, 0.4001], ["Y", 0.8001, 0.59, 0.4952], ["Si", 0.7204, 0.1584, 0.2602], ["Y", 0.5818, 0.8074, 0.5301], ["O", 0.0163, 0.8226, 0.7723], ["Y", 0.7741, 0.4253, 0.1896], ["O", 0.6861, 0.7081, 0.3778], ["Si", 0.0174, 0.7318, 0.4632], ["Si", 0.7745, 0.0399, 0.806], ["Si", 0.6045, 0.6468, 0.2904], ["O", 0.4178, 0.8855, 0.4493], ["O", 0.6125, 0.2462, 0.2795], ["O", 0.2559, 0.9829, 0.0777], ["O", 0.6512, 0.4469, 0.026], ["Si", 0.6905, 0.8023, 0.8322], ["O", 0.4492, 0.1218, 0.1872], ["O", 0.5459, 0.715, 0.173], ["O", 0.5627, 0.361, 0.8351], ["Si", 0.286, 0.2174, 0.712], ["O", 0.9355, 0.1665, 0.029], ["O", 0.4143, 0.3396, 0.2588], ["O", 0.717, 0.0379, 0.3161], ["Y", 0.3401, 0.6369, 0.8541], ["O", 0.8967, 0.7711, 0.5137], ["Si", 0.8675, 0.2982, 0.4083], ["O", 0.215, 0.5764, 0.7189], ["O", 0.9963, 0.2907, 0.4416], ["Si", 0.3298, 0.8824, 0.556], ["O", 0.5948, 0.7573, 0.7408], ["O", 0.31, 0.8908, 0.8639], ["O", 0.9162, 0.3815, 0.0968], ["Y", 0.4753, 0.4415, 0.1104], ["Si", 0.4039, 0.6862, 0.2319], ["Si", 0.8148, 0.1032, 0.032], ["Si", 0.5343, 0.7954, 0.0426], ["O", 0.8285, 0.244, 0.2825], ["O", 0.2842, 0.5481, 0.4991], ["O", 0.475, 0.6657, 0.3551], ["Y", 0.3684, 0.964, 0.2566], ["O", 0.8101, 0.4238, 0.3964], ["Si", 0.0097, 0.2989, 0.0432], ["Si", 0.2186, 0.9104, 0.9668], ["O", 0.7167, 0.1564, 0.1181], ["O", 0.2962, 0.7535, 0.5959], ["O", 0.0818, 0.8361, 0.3989], ["O", 0.345, 0.3052, 0.8001], ["O", 0.219, 0.9582, 0.529], ["O", 0.168, 0.2753, 0.6764], ["O", 0.3264, 0.7921, 0.2239], ["O", 0.449, 0.5924, 0.7217], ["Si", 0.0535, 0.7641, 0.0554], ["Si", 0.125, 0.9666, 0.4276], ["O", 0.6473, 0.5623, 0.8217], ["O", 0.7167, 0.3294, 0.6479], ["O", 0.9941, 0.5952, 0.8109], ["O", 0.6907, 0.9346, 0.7968], ["O", 0.6008, 0.5136, 0.2596], ["Y", 0.4112, 0.4793, 0.3972], ["O", 0.8701, 0.812, 0.2435], ["Si", 0.9078, 0.9234, 0.17], ["O", 0.0625, 0.3441, 0.9262], ["Y", 0.1035, 0.0791, 0.1574], ["O", 0.0156, 0.0361, 0.4696], ["O", 0.1074, 0.9738, 0.9129], ["Y", 0.0777, 0.4355, 0.7745], ["O", 0.0974, 0.662, 0.5481], ["O", 0.7307, 0.1118, 0.9194], ["O", 0.4773, 0.0418, 0.8569], ["O", 0.1072, 0.2518, 0.1279], ["O", 0.8164, 0.6007, 0.2042], ["Si", 0.4727, 0.2224, 0.5218], ["O", 0.3914, 0.4733, 0.9399], ["O", 0.4887, 0.354, 0.4966], ["Si", 0.4359, 0.3503, 0.8893], ["O", 0.8968, 0.998, 0.8485], ["Si", 0.0229, 0.9588, 0.8013], ["O", 0.1933, 0.0158, 0.3158], ["O", 0.7048, 0.9211, 0.5315], ["O", 0.3635, 0.5614, 0.2018], ["O", 0.4364, 0.7208, 0.9875], ["O", 0.6488, 0.7903, 0.9645], ["Si", 0.9209, 0.6771, 0.2386], ["Si", 0.823, 0.3945, 0.7104], ["Si", 0.5811, 0.6179, 0.7139], ["Si", 0.664, 0.4414, 0.8878], ["O", 0.2777, 0.0928, 0.7712], ["Si", 0.227, 0.6301, 0.5912], ["O", 0.3677, 0.1958, 0.6038], ["O", 0.9401, 0.3228, 0.7017], ["O", 0.9441, 0.0246, 0.2516], ["O", 0.7873, 0.3972, 0.8458], ["O", 0.6298, 0.6175, 0.5843], ["O", 0.7753, 0.117, 0.6937], ["Y", 0.5355, 0.0984, 0.0156], ["Si", 0.3719, 0.993, 0.7878], ["O", 0.4563, 0.275, 0.0045], ["O", 0.5882, 0.1626, 0.5701], ["Si", 0.9444, 0.7178, 0.8318], ["O", 0.9681, 0.6412, 0.365], ["O", 0.5098, 0.9208, 0.0915]]}, "structure_after_r2scan": {"lattice_angstrom": [[11.953, 0.11, 0.053], [0.11, 11.623, 0.225], [0.053, 0.225, 11.725]], "sites_fractional": [["O", 0.4004, 0.931, 0.6625], ["O", 0.8112, 0.7409, 0.82], ["O", 0.0448, 0.6754, 0.1699], ["Si", 0.4791, 0.2124, 0.28], ["O", 0.8033, 0.1935, 0.49], ["Y", 0.0336, 0.1915, 0.5925], ["Si", 0.7171, 0.2013, 0.5994], ["O", 0.0288, 0.8914, 0.1082], ["Y", 0.8462, 0.9637, 0.4349], ["O", 0.1811, 0.7741, 0.0012], ["O", 0.848, 0.513, 0.6455], ["O", 0.0508, 0.0385, 0.6958], ["O", 0.8235, 0.9743, 0.0748], ["O", 0.9591, 0.7354, 0.9763], ["O", 0.4483, 0.1554, 0.4047], ["Y", 0.7966, 0.5918, 0.4917], ["Si", 0.7219, 0.1636, 0.2562], ["Y", 0.5836, 0.8157, 0.5321], ["O", 0.0153, 0.8216, 0.777], ["Y", 0.774, 0.4314, 0.1837], ["O", 0.6697, 0.7044, 0.3762], ["Si", 0.0147, 0.7356, 0.47], ["Si", 0.7786, 0.0408, 0.8105], ["Si", 0.5901, 0.6396, 0.2948], ["O", 0.4176, 0.8833, 0.4466], ["O", 0.6119, 0.2476, 0.276], ["O", 0.2544, 0.9826, 0.0732], ["O", 0.6517, 0.4367, 0.0231], ["Si", 0.6922, 0.801, 0.8425], ["O", 0.4595, 0.1133, 0.1899], ["O", 0.5325, 0.7159, 0.1784], ["O", 0.5638, 0.3591, 0.8312], ["Si", 0.2906, 0.2207, 0.7112], ["O", 0.9367, 0.1697, 0.0256], ["O", 0.4105, 0.3309, 0.2535], ["O", 0.7225, 0.0395, 0.312], ["Y", 0.3389, 0.6401, 0.8544], ["O", 0.8934, 0.7785, 0.5121], ["Si", 0.8624, 0.3, 0.4065], ["O", 0.2168, 0.5764, 0.7251], ["O", 0.9895, 0.2962, 0.4389], ["Si", 0.3298, 0.8827, 0.5536], ["O", 0.6011, 0.7643, 0.7478], ["O", 0.3111, 0.8868, 0.8637], ["O", 0.9125, 0.3869, 0.086], ["Y", 0.4775, 0.4377, 0.1081], ["Si", 0.3949, 0.6794, 0.2296], ["Si", 0.8167, 0.1101, 0.0313], ["Si", 0.5283, 0.79, 0.044], ["O", 0.8263, 0.2496, 0.2802], ["O", 0.2683, 0.5469, 0.5028], ["O", 0.4607, 0.6458, 0.355], ["Y", 0.3639, 0.9586, 0.2494], ["O", 0.8016, 0.4253, 0.3977], ["Si", 0.0066, 0.3027, 0.0386], ["Si", 0.2192, 0.9091, 0.9655], ["O", 0.7206, 0.1665, 0.1146], ["O", 0.2913, 0.754, 0.5952], ["O", 0.0835, 0.8379, 0.4037], ["O", 0.349, 0.3053, 0.7985], ["O", 0.2216, 0.963, 0.525], ["O", 0.1744, 0.2802, 0.6717], ["O", 0.3164, 0.7865, 0.2271], ["O", 0.4535, 0.6073, 0.7249], ["Si", 0.0575, 0.7625, 0.0606], ["Si", 0.1266, 0.969, 0.4256], ["O", 0.6495, 0.5612, 0.824], ["O", 0.7243, 0.3304, 0.6408], ["O", 0.9908, 0.5927, 0.8121], ["O", 0.6944, 0.9372, 0.8139], ["O", 0.6024, 0.5129, 0.2475], ["Y", 0.3784, 0.4678, 0.3904], ["O", 0.8756, 0.8099, 0.2467], ["Si", 0.9095, 0.9243, 0.172], ["O", 0.0635, 0.3445, 0.9206], ["Y", 0.1022, 0.0791, 0.1518], ["O", 0.021, 0.0438, 0.4667], ["O", 0.1096, 0.9731, 0.909], ["Y", 0.0764, 0.4385, 0.7677], ["O", 0.091, 0.6674, 0.5625], ["O", 0.7357, 0.1191, 0.9178], ["O", 0.4765, 0.0376, 0.8534], ["O", 0.1011, 0.2552, 0.127], ["O", 0.8311, 0.5973, 0.2131], ["Si", 0.4762, 0.2257, 0.5208], ["O", 0.3954, 0.4721, 0.9364], ["O", 0.4837, 0.3594, 0.4883], ["Si", 0.4383, 0.3488, 0.8862], ["O", 0.9005, 0.9991, 0.8506], ["Si", 0.0237, 0.9584, 0.8017], ["O", 0.193, 0.0162, 0.31], ["O", 0.7047, 0.9276, 0.5327], ["O", 0.3583, 0.5551, 0.1955], ["O", 0.4349, 0.7144, 0.9903], ["O", 0.6458, 0.7809, 0.9736], ["Si", 0.93, 0.6755, 0.2467], ["Si", 0.8268, 0.3907, 0.7069], ["Si", 0.5845, 0.6259, 0.719], ["Si", 0.6648, 0.4341, 0.8849], ["O", 0.279, 0.0928, 0.7704], ["Si", 0.2211, 0.633, 0.5956], ["O", 0.3726, 0.1986, 0.6041], ["O", 0.9435, 0.3182, 0.7], ["O", 0.9469, 0.0246, 0.2508], ["O", 0.7853, 0.3873, 0.841], ["O", 0.6361, 0.6275, 0.591], ["O", 0.776, 0.1132, 0.6923], ["Y", 0.5379, 0.094, 0.0107], ["Si", 0.3731, 0.9906, 0.7857], ["O", 0.4583, 0.2695, 0.0025], ["O", 0.5906, 0.1693, 0.574], ["Si", 0.945, 0.7161, 0.8394], ["O", 0.9729, 0.6406, 0.3764], ["O", 0.501, 0.9174, 0.0864]]}, "run_times": ["r²SCAN and HSE06 on the channel's crystal in our DFT code (8 atoms): 322 s on 16 vCPUs (Intel Xeon).", "melt, quench and vibrations of the glass with PET-MAD, 6 runs (114 atoms): 1,018 to 1,078 s each on 4 vCPUs (Intel Xeon).", "r²SCAN relaxation of the glass in our DFT code, 6 runs (114 atoms): 362 to 572 s each on 16 vCPUs (AMD EPYC, Intel Xeon).", "levels of the glass in our DFT code, once with HSE06 and twice with dielectric-dependent PBE0, 6 runs (114 atoms): 192 to 746 s each on 16 vCPUs (AMD EPYC, Intel Xeon).", "melt and quench of the insulator on the channel with PET-MAD, 10 runs (251 atoms): 737 to 5,309 s each on 16 vCPUs (AMD EPYC, Intel Xeon).", "r²SCAN relaxation of the stack in our DFT code, 10 runs (251 atoms): 177 to 470 s each on 16 vCPUs (AMD EPYC, Intel Xeon)."]}